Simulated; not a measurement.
{"property": "energy of a planar fault in a random alloy", "host": "Ru", "host_structure": "hcp", "alloy": "Ru(1−x)Re(x) at x = 0.25", "fault": "I2 stacking fault on (0 0 0 1)", "series": ["The I2 stacking fault on (0 0 0 1) in hcp Ru(1−x)Re(x)"], "definition": "The energy is the excess over the same cell before it slips, for each unit of area. It's the mean over six planes, each slipped in turn, with no atoms changing places, and so with no segregation. The alloy is taken as random, in the host's structure, and needn't be stable so.", "method": "r²SCAN in our DFT code, with plane waves and PAW, in a leaning periodic cell of 72 atoms with no vacuum, and one fault in its 13 Å. The cell is a special quasirandom one of our own making, with as many guests in each plane, annealed so that their pairs, and the changes in those on slipping, are near a random alloy's. Its volume and c/a and atoms were relaxed. After each slip the atoms and the cell's height relaxed again. The plane waves faded out smoothly about a cutoff of 450 eV, with Gaussian smearing of 0.2 eV, and energies are taken to zero width. It was relaxed on 3×3×2 k-points, and its energy is on 6×6×4. Our DFT code's search for lower electronic states ran on each final structure, on the coarser mesh, and included magnetic ones. PBEsol and RPBE repeated every slip as single points on r²SCAN's structures, at 360 and 360 eV. The structures were scaled by 0.996 for PBEsol and 1.011 for RPBE, which brings the pure host to that functional's own volume. As one of a random few per cent, r²SCAN's single points were repeated in VASP 6.6.1, at 520 eV and from our DFT code's moments, on the coarser mesh and with our DFT code's change to the finer one added. There is no spin–orbit coupling, and no vibration or temperature. r²SCAN took 3 such cells, from different seeds, and the energy is their mean. The other methods took the first alone, and add r²SCAN's change from that to the mean. The details below are the first's.", "known_errors": "The changes from the pure host missed their check against six measured alloys, of Cu, Ag, Ni and Ge. All fell, as measured, but five fell too far, and the median error was 91% (19 mJ/m²). In Cu that can take the energy below zero, where the measured ones stay positive. The one semiconductor was GeSi, whose measured change is within its own error. Real alloys needn't be random. Denser k-meshes moved three metallic alloys' energies by about 2 mJ/m² or less, which is up to a third of a small one. Six pure metals in this short cell were within 3 mJ/m² of their own records, which is 16% for Ag. Dilute cells from different seeds can be alike, and then understate the error. ", "fault_energy_mJ_per_m2": {"r2SCAN": 642, "PBEsol": 630, "RPBE": 569, "r2SCAN in VASP": 634}, "agreement": "The methods agree on the sign. They span 73, or 12% of their mean size.", "by_cell_r2SCAN_mJ_per_m2": [643, 641, 641], "by_slip_mJ_per_m2": {"r2SCAN": [677, 622, 632, 653, 629, 643], "PBEsol": [664, 612, 621, 641, 619, 631], "RPBE": [600, 551, 560, 579, 559, 571], "r2SCAN in VASP": [668, 614, 624, 645, 622, 635]}, "standard_deviation_of_single_slips_r2SCAN_mJ_per_m2": 20.2, "at_the_fault_r2SCAN": {"on_the_coarser_mesh_mJ_per_m2": 713, "expansion_along_the_normal_ang": 0.09, "bonds_across_a_plane": {"Re–Re": {"count": 2.3, "mean_ang": 2.733}, "Re–Ru": {"count": 13.3, "mean_ang": 2.724}, "Ru–Ru": {"count": 20.3, "mean_ang": 2.745}}}, "before_the_slip_r2SCAN": {"a_ang": 2.723, "c_ang": 4.292, "a_over_the_host's": 1.007, "bonds_in_the_cell": {"Re–Re": {"count": 27.0, "mean_ang": 2.701}, "Re–Ru": {"count": 162.0, "mean_ang": 2.691}, "Ru–Ru": {"count": 243.0, "mean_ang": 2.691}}, "mean_bader_charges_e": {"Re": 0.25, "Ru": -0.08}, "cell_ang": [[8.17, -4.717, 0.0], [0.0, 9.433, 0.0], [0.0, 0.0, 12.877]], "atoms_ang": ["Re 1.351 0.782 1.081", "Re 2.705 3.149 1.054", "Ru 4.087 0.779 1.074", "Re 5.459 3.128 1.079", "Ru 6.817 0.778 1.059", "Ru -0.006 7.863 1.070", "Ru 1.366 5.515 1.086", "Ru 2.730 -1.572 1.069", "Ru 4.089 5.509 1.061", "Ru 5.441 -1.570 1.073", "Ru 6.799 -3.928 1.070", "Ru -0.001 3.145 1.073", "Ru 2.721 1.567 3.224", "Re 4.085 3.944 3.217", "Re 5.460 1.550 3.215", "Ru 6.815 3.934 3.228", "Ru -0.006 6.293 3.214", "Ru 1.357 -0.781 3.228", "Ru 2.735 6.276 3.224", "Ru 4.083 -0.788 3.214", "Ru 5.444 -3.148 3.219", "Ru 6.809 -0.776 3.226", "Ru -0.001 1.572 3.207", "Re 1.350 3.942 3.221", "Ru 1.354 0.796 5.372", "Ru 2.721 3.148 5.359", "Ru 4.087 0.780 5.374", "Re 5.443 3.127 5.368", "Ru 6.815 0.786 5.372", "Re 0.007 7.860 5.358", "Re 1.374 5.504 5.365", "Ru 2.725 -1.579 5.363", "Ru 4.094 5.518 5.375", "Ru 5.448 -1.574 5.363", "Ru 6.807 -3.926 5.366", "Ru -0.016 3.142 5.363", "Re 2.725 1.576 7.495", "Ru 4.088 3.926 7.517", "Ru 5.460 1.571 7.505", "Ru 6.813 3.930 7.499", "Ru 0.009 6.291 7.515", "Re 1.355 -0.788 7.507", "Ru 2.724 6.280 7.513", "Re 4.085 -0.792 7.514", "Ru 5.448 -3.140 7.515", "Ru 6.804 -0.781 7.512", "Ru -0.008 1.581 7.518", "Ru 1.353 3.931 7.508", "Re 1.348 0.791 9.670", "Re 2.702 3.148 9.672", "Ru 4.100 0.785 9.646", "Ru 5.459 3.132 9.658", "Ru 6.814 0.784 9.664", "Ru -0.008 7.863 9.649", "Ru 1.374 5.504 9.663", "Ru 2.733 -1.567 9.661", "Re 4.083 5.511 9.643", "Ru 5.438 -1.575 9.666", "Ru 6.803 -3.936 9.662", "Ru -0.008 3.147 9.654", "Ru 2.717 1.568 11.795", "Ru 4.096 3.921 11.804", "Ru 5.461 1.567 11.816", "Ru 6.808 3.935 11.800", "Ru 0.003 6.291 11.800", "Ru 1.358 -0.800 11.810", "Ru 2.731 6.292 11.797", "Re 4.076 -0.783 11.809", "Re 5.435 -3.147 11.819", "Ru 6.812 -0.783 11.800", "Re -0.004 1.585 11.807", "Ru 1.350 3.937 11.811"]}, "run_times": ["r²SCAN relaxation of the perfect crystal, in our DFT code (2 atoms): 19 s on 8 vCPUs (AMD EPYC).", "r²SCAN relaxation and single point of the perfect alloy, in our DFT code, 3 runs (72 atoms): 548 to 774 s each on 16 vCPUs (AMD EPYC).", "r²SCAN relaxation and single point of the alloy, slipped on one plane, in our DFT code, 18 runs (72 atoms): 567 to 824 s each on 16 vCPUs (AMD EPYC).", "PBEsol search for the perfect crystal's volume, in our DFT code (2 atoms): 7 s on 8 vCPUs (AMD EPYC).", "PBEsol single points on r²SCAN's structures, in our DFT code, 7 runs (72 atoms): 196 to 275 s each on 16 vCPUs (AMD EPYC).", "RPBE search for the perfect crystal's volume, in our DFT code (2 atoms): 9 s on 8 vCPUs (AMD EPYC).", "RPBE single points on r²SCAN's structures, in our DFT code, 7 runs (72 atoms): 210 to 239 s each on 16 vCPUs (AMD EPYC)."]}